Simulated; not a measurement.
{"formula": "Ag5CuF6", "space_group": "P-1", "property": "Bader charges", "method": {"name": "r²SCAN, with Bader's analysis of the density", "program": "our DFT code", "known_error": "In our tests on over 100 crystals, our DFT code's and VASP's mean charges of an element differed by 0.01 e in the median, and by about 0.3 e at most, in perchlorates, where our DFT code's match a calculation with all the electrons."}, "notes": ["Sites are numbered by element in the order of the structure's list, and are given only where an element's atoms differ by 0.05 e or more.", "A Bader charge is not an oxidation state: in a salt it's usually smaller, and in an alloy it also counts how the atoms share the space.", "Our own script averages the atoms' charges, and gives any maximum of the density on a bond between two like atoms of a non-metal or metalloid to those atoms.", "Electrons between the atoms, as in an electride, count as an atom's unless the density has a maximum there.", "The remaining notes are on the crystal's structure and ground state.", "Without a U, r²SCAN can turn an insulating oxide or halide with moments into a metal.", "r²SCAN can give a metal moments that are too large, or that the real one lacks, and can choose the wrong order."], "caution": "The crystal's structure or ground state is in some doubt; see the notes after the results.", "values": {"mean_charges_e": {"Ag": 0.62, "Cu": 1.36, "F": -0.74}, "charges_of_unlike_sites_e": {"Ag1": 0.6, "Ag2": 0.57, "Ag3": 0.67}, "mean_basin_volumes_Å3": {"Ag": 17.6, "Cu": 8.7, "F": 11.7}}, "structure": {"cell": {"a": 6, "b": 5.644, "c": 5.923, "alpha": 118.53, "beta": 97.28, "gamma": 101.66}, "sites": [["Ag", "1a", 0, 0, 0], ["Ag", "2i", -0.0199, 0.6302, 0.2591], ["Ag", "2i", 0.4083, 0.8273, 0.1516], ["Cu", "1h", 0.5, 0.5, 0.5], ["F", "2i", 0.3459, 0.3488, 0.1287], ["F", "2i", 0.2739, 0.6943, 0.6239], ["F", "2i", 0.2632, 0.13, 0.4951]], "relaxed_in": "r²SCAN", "starting_structure": "a calculated one from the Alexandria database"}, "ground_state": {"method": "r²SCAN", "program": "our DFT code", "energy_above_hull_meV_per_atom": 70, "magnetic_order": "ferromagnetic", "kind_of_order_is_decided_in_this_method": false}, "notes_on_the_results": {"notes": ["The remaining notes are on the crystal's structure and ground state.", "The crystal's relaxation moved far from the starting structure.", "The magnetic order is undecided, since the lowest states are too close to rank with confidence."]}, "run_times": {"this_property": ["Our DFT code, r²SCAN single point with Bader charges (12 atoms, 640 k-points, spin-polarised): 2.4 min on 16 vCPUs (Intel Xeon)."]}}